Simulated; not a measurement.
{"formula": "Ca6Au5", "space_group": "Immm", "property": "vacancy", "of": {"defect": "Au vacancy", "site": ["Au", "4i", 0, 0, 0.1675], "charge": 0}, "method": {"name": "r²SCAN supercell, relaxed in a fixed cell", "program": "dft", "known_error": "In 25 pure metals the vacancy's energy was 0.3 eV from the measured one on average and up to 1.1 eV off; no alloy or metallic compound was checked, and of magnetic compounds only two oxides, whose O vacancies were 0.3 and 0.9 eV too high."}, "notes": ["It is in a supercell of 55 atoms that repeats every 11.4 Å.", "Its cell was run without spin, so no moment was looked for.", "In the compound the chemical potential of Au is at most its element's, and wherever it is lower, the vacancy costs less by as much.", "An element's sites are numbered in the order in which the structure lists them.", "The values leave out spin–orbit coupling."], "values": {"formation_energy_with_its_atom_put_in_its_element_eV": 1.48, "the_same_with_no_atom_moved_eV": 1.5, "element_as": "fcc Au (space group Fm-3m)", "change_of_net_moment_muB": null}, "structure": {"cell": {"a": 5.094, "b": 7.21, "c": 15.279}, "sites": [["Ca", "4g", 0, 0.2464, 0], ["Ca", "8l", 0, 0.2519, 0.3324], ["Au", "2b", 0, 0.5, 0.5], ["Au", "4i", 0, 0, 0.1675], ["Au", "4j", 0.5, 0, 0.3359]], "relaxed_in": "r²SCAN", "starting_structure": "a calculated one from the Alexandria database"}, "ground_state": {"method": "r²SCAN", "program": "dft", "energy_above_hull_meV_per_atom": 52, "magnetic_order": "none"}, "notes_on_the_results": {"notes": ["Of the sites that DFT relaxed, the cheapest is Au2.", "Relaxing moves the nearest atoms: 8 Ca by 0.02 Å outwards; 6 Au by 0.03 Å inwards.", "A learned potential (PET-OMat) gave DFT its first guesses, and found no other low minimum by pushing the atoms around this vacancy. Also relaxed: Au3, 0.22 eV higher (its largest move is Ca's 0.06 Å); Au1, 0.29 eV higher (its largest move is Au's 0.05 Å). That comparison is only on the relaxation's coarser k-points."]}, "run_times": {"this_property": ["The learned potential PET-OMat, relaxations of a supercell with a vacancy (54 atoms, 3 defect positions): 63 s on 16 vCPUs (AMD EPYC).", "r²SCAN relaxation in a fixed cell, 4 runs (12 k-points): from 21 s to 59 s (both of those: 54 atoms, 4 steps) on 16 vCPUs, summing to 2.7 min.", "r²SCAN single point, 5 runs: from 14 s (54 atoms, 12 k-points) to 4.3 min (54 atoms, 100 k-points) on 16 vCPUs, summing to 7.3 min.", "r²SCAN single point (11 atoms, 60 k-points): 15 s on 4 vCPUs (Intel Xeon).", "Together these used 3.0 vCPU-hours.", "Its runs, timed or not, include those on the perfect crystal, but not any shared ones behind its element's energy."]}}